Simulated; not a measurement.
{"formula": "KTaO3", "space_group": "Pm-3m", "property": "sound speeds, the Debye temperature, and rough estimates of the thermal conductivity", "method": {"name": "Christoffel's equation for sound, starting from the crystal as relaxed in vdW-DF3-opt2", "program": "VASP 6.6.1", "run_in": "vdW-DF3-opt2", "by_quantity": ["Debye temperature, longitudinal speed of sound, transverse speed of sound: vdW-DF3-opt2, from the elastic constants"], "in_general": "The elastic constants, from strained cells in the ground state's own method, give the speeds and the Debye temperature. Cahill's model gives the conductivity of a glass, and Slack's formula a rough one for the crystal, with no scattering calculated and the anharmonicity guessed from Poisson's ratio. In our test on 51 measured crystals, with r²SCAN's elastic constants, Slack's was typically off by a factor of 2.6, either way. The ground state's own program gives the stresses. Our own scripts fit the elastic constants to them, and apply the published formulas."}, "values": {"longitudinal_sound_speed_of_a_polycrystal_in_km/s": 7.31, "shear_sound_speed_of_a_polycrystal_in_km/s": 4.29, "Debye_mean_of_the_sound_speeds_in_km/s": 4.72, "highest_sound_speed_in_any_direction_in_km/s": 8.01, "lowest_sound_speed_in_any_direction_in_km/s": 3.79, "acoustic_impedance_of_a_polycrystal_in_MRayl": 50.8, "Debye_temperature_from_the_elastic_constants_in_K": 600, "least_lattice_thermal_conductivity_at_300_K_by_Cahill's_model_in_W/(m_K)": 1.28, "lattice_thermal_conductivity_at_300_K_by_Slack's_formula_in_W/(m_K)": 48.3}, "structure": {"cell": {"a": 4}, "sites": [["K", "1a", 0, 0, 0], ["Ta", "1b", 0.5, 0.5, 0.5], ["O", "3c", 0, 0.5, 0.5]], "relaxed_in": "vdW-DF3-opt2", "starting_structure": "a measured one from the Crystallography Open Database"}, "notes_on_the_results": {"notes": ["Sound, from the elastic constants by VASP's vdW-DF3-opt2: in a polycrystal 7.31 km/s lengthwise and 4.29 in shear, from a bulk modulus of 201 GPa, a shear modulus of 128 GPa and a density of 6.96 g/cm³. Its acoustic impedance is 50.8 MRayl.", "The three waves' speeds in km/s are 8.01, 3.79 and 3.79 along a. Over all directions they range from 3.79 to 8.01.", "Debye temperature: 600 K, from a mean speed of 4.72 km/s, which is over the single crystal's directions and weights the slowest waves most.", "Cahill's model gives 1.28 W/(m K) at 300 K for the conductivity that its lattice would have as a glass, which is roughly the least that it could have.", "Slack's formula gives 48 W/(m K) at 300 K, for 5 atoms in the primitive cell and a Grüneisen parameter of 1.44, which is only guessed from Poisson's ratio, 0.24. No scattering of phonons was calculated."]}, "run_times": {"this_calculation": ["The learned potential PET-OMat, finite-difference Hessian to precondition DFT's relaxation, 2 runs (5 atoms): 1 s each on 4 vCPUs (Intel Xeon).", "VASP, vdW-DF3-opt2 relaxation in a fixed cell for the elastic constants, 2 runs (5 atoms, 250 k-points, 1 step): 34 to 46 s each on 16 vCPUs (AMD EPYC).", "Together these used 21 vCPU-minutes."]}}